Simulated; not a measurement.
{"formula": "Cs2MnP2Se6", "space_group": "P2_1/c", "property": "a calculation that gave no result", "of": {"calculation": "the electrons' response", "settings": {"functional": "hse06"}}, "method": {"name": "the electrons' response in HSE06, for the crystal as relaxed in r²SCAN+rVV10", "program": "dft"}, "notes": ["The remaining notes are on the crystal's structure and ground state.", "Without a U, the gap in r²SCAN+rVV10 of a compound with moments on an open d shell can be several times too narrow.", "r²SCAN+rVV10 can choose the wrong magnetic order, or give one to a crystal that really has none."], "structure": {"cell": {"a": 6.405, "b": 12.955, "c": 9.927, "beta": 127.21}, "sites": [["Cs", "4e", 0.2776, 0.1707, 0.5237], ["Mn", "2a", 0, 0, 0], ["P", "4e", 0.3359, 0.5396, 0.3806], ["Se", "4e", 0.0197, 0.0742, 0.752], ["Se", "4e", 0.2259, 0.6692, 0.4668], ["Se", "4e", 0.4941, 0.08, 0.2465]], "relaxed_in": "r²SCAN+rVV10", "starting_structure": "a calculated one from the Materials Project"}, "ground_state": {"method": "r²SCAN+rVV10", "program": "dft", "energy_above_hull_meV_per_atom": 0, "magnetic_order": "antiferromagnetic"}, "notes_on_the_results": {"notes": ["It was stopped before it finished."]}, "run_times": {"this_calculation": ["HSE06 single point (44 atoms, 4 k-points, spin-polarised): 67 s on 16 vCPUs (AMD EPYC).", "HSE06 DFPT permittivity and Born charges with their ground state, unfinished (44 atoms, 4 k-points, spin-polarised): 10 h on 32 vCPUs (AMD EPYC).", "Together these used 320 vCPU-hours."]}}